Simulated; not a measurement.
{"material": "amorphous SiO₂/largely crystalline HfO₂ with an oxide layer of 50% Ga and 50% Ta", "family": "dipole layers between amorphous silica and largely crystalline hafnia", "design": {"dopant": "Ta", "codopant": "Ga", "share": 50}, "added_cations_1e14_per_cm2": {"Ga": 3.63, "Ta": 3.63}, "method": "Learned potentials made this structure. NEP89 quenched the two films, and PET-MAD relaxed them, and then, with every mass set to 25 u, melted the middle of the stack at 5000 K, held it at 3200 K for 4.5 ps, cooled it to 1400 K in 9 ps and then to 100 K, and relaxed it. r²SCAN at 500 eV (PAW, Γ point, dipole correction) then relaxed it for up to 12 steps, towards 0.12 eV/Å. Atoms tagged 0 stayed where the potentials put them, and those tagged 2 moved as one body. The undoped stacks' and crystalline oxides' values were calculated beforehand in the DFT code, with the same PAW files. A threshold shift is the vacuum step of a blank, which is the same stack with a layer of HfO₂, less this stack's.", "check_against_measurements": "This method missed its check: for six elements, differences between mean shifts were 0.32 V off, where 0.25 was allowed and predicting no change gives 0.44. That supports a large change's direction, and not its size. The other quantities are unchecked. No measured shift was compared for Ga.", "limits": "There is no silicon channel, gate metal or fixed charge, and the layer was put at the interface by hand. The potentials have no explicit long-range electrostatics. PET-MAD's energies favour large dipoles more than r²SCAN's do, so it probably exaggerates differences between layers. The slab's free faces can set its gap. The melt's height is fixed by an assumed volume for each oxide, which the added thickness mostly repeats.", "note": "This is one small glass. Its step scatters from glass to glass by 0.6 to 1.2 V, depending on the layer, so only the mean of many is a prediction. A state's shares are as the DFT code divides it among the atoms, and another division would give other shares.", "zero_of_the_shifts": "The blank only adds HfO₂ to HfO₂, which should shift nothing, yet its vacuum step lies 0.26 ± 0.05 V from that of the stack with no layer, for an unknown cause. So the zero of these shifts is unsure by about that much, and those from the blank were mostly more negative than the measured ones.", "threshold_shift_of_all_cells_V": {"mean": 0.022, "standard_error": 0.058, "cells": 127, "mean_from_the_stack_with_no_layer": 0.29}, "r2SCAN": {"vacuum_step_hafnia_less_silica_eV": -2.321, "slab_gap_eV": 3.492, "highest_filled_state_shares": {"Si": 0.02, "O": 0.96, "Hf": 0.0, "Ta": 0.0, "Ga": 0.01}, "lowest_empty_state_shares": {"Si": 0.0, "O": 0.33, "Hf": 0.06, "Ta": 0.61, "Ga": 0.0}, "threshold_shift_V": 0.408, "largest_force_left_eV_per_angstrom": 0.057, "dopants": {"Ga": {"effective_coordination_number": 3.88, "oxygen_bond_angstrom": 1.848, "share_of_its_oxygens_on_Si": 0.53, "share_of_its_oxygens_on_Hf": 0.35}, "Ta": {"effective_coordination_number": 5.19, "oxygen_bond_angstrom": 1.957, "share_of_its_oxygens_on_Si": 0.12, "share_of_its_oxygens_on_Hf": 0.65}}, "Si_O_Si_bridges": 42, "oxygens_on_one_Si": 12, "O_O_bonds": 0}, "structure_from_the_learned_potentials": {"cell_angstrom": [10.5, 10.5, 29.0], "elements": "Si Si O O O O Si Si O Si Si Si O O Si O O O O O Si Si Si O Si Si O O Si Si O Si O O O O O Si Si O O O O O O O O O O O Si O Si O O O Si O O O Si O O O O O O O O Si Si O O O O O O O O Hf Hf O Hf Hf O O Hf O O Hf Hf O O O Hf O O O O O O O Hf O O Hf Hf Hf Hf O O Hf Hf O O O Hf Hf O O O O O O Hf O O Hf Hf O O O O Hf O O Hf O O O Hf O Hf O Ta O O O O O O Ta O Ta O Ga O Ga Ta O Ga O O O Ga O O O", "tags": "010100010111011111010101011000001110111100011011101101011010000110011010122222112222222112211212121211111112222112212221112122121212211111221111111111111111111111111111", "positions_angstrom": [[0.085, 1.847, 6.188], [1.037, 8.135, 9.208], [5.733, 1.923, 8.851], [1.768, 5.07, 10.964], [9.48, 2.924, 5.557], [9.494, 8.159, 6.128], [8.336, 3.964, 6.184], [0.767, 10.073, 14.168], [6.788, 7.422, 5.899], [2.736, 2.114, 10.891], [6.91, 1.479, 9.879], [2.303, 9.845, 11.434], [6.843, 3.628, 5.61], [3.989, 6.475, 11.562], [4.626, 7.914, 11.171], [3.473, 2.07, 12.298], [6.127, 8.19, 11.699], [7.827, 9.984, 12.644], [8.656, 5.58, 6.08], [4.29, 2.358, 15.214], [0.212, 9.227, 6.48], [0.513, 4.027, 10.908], [4.4, 2.756, 8.456], [1.199, 2.586, 11.122], [8.275, 7.118, 6.56], [8.762, 7.253, 9.662], [1.678, 7.008, 12.708], [4.267, 8.167, 5.117], [3.259, 9.254, 5.867], [3.869, 7.798, 8.236], [1.657, 8.867, 5.756], [5.261, 3.991, 5.87], [2.015, 5.992, 17.29], [8.298, 6.044, 10.639], [0.537, 3.846, 14.941], [4.216, 2.88, 5.245], [3.673, 9.071, 11.779], [7.285, 3.012, 12.598], [5.874, 2.14, 14.893], [3.534, 3.045, 9.793], [1.594, 2.156, 5.639], [10.28, 0.24, 5.992], [2.362, 7.375, 8.663], [4.752, 7.994, 9.553], [1.3, 8.899, 10.596], [8.092, 7.309, 8.18], [8.407, 1.532, 9.231], [2.653, 0.567, 10.424], [7.402, 4.623, 12.629], [3.715, 9.208, 7.438], [8.68, 5.48, 12.118], [8.414, 8.634, 10.417], [5.203, 6.975, 5.796], [0.449, 9.45, 19.913], [8.313, 3.641, 7.765], [6.576, 10.489, 10.386], [7.248, 9.324, 11.317], [0.012, 2.103, 7.79], [10.363, 7.059, 9.467], [4.516, 6.73, 7.236], [3.172, 1.799, 5.916], [5.078, 5.465, 5.171], [3.427, 1.845, 7.527], [3.077, 4.802, 13.363], [10.053, 3.821, 9.621], [3.462, 0.288, 5.36], [4.916, 3.97, 7.483], [3.055, 0.779, 18.312], [7.068, 2.544, 11.084], [9.313, 2.744, 8.658], [2.616, 5.819, 12.168], [0.502, 9.185, 8.098], [2.982, 9.538, 20.185], [4.362, 4.272, 22.07], [1.886, 2.517, 23.828], [4.694, 6.022, 23.882], [9.944, 2.514, 23.882], [1.886, 6.019, 23.829], [5.852, 2.582, 13.298], [9.553, 2.427, 18.474], [3.252, 9.518, 22.355], [7.134, 9.52, 23.826], [5.84, 7.768, 23.456], [0.588, 4.264, 23.458], [4.362, 0.77, 22.071], [1.834, 7.769, 21.869], [0.587, 7.765, 23.456], [8.646, 7.73, 18.509], [6.628, 8.588, 14.78], [0.59, 0.765, 23.458], [8.502, 9.518, 22.355], [8.915, 3.01, 16.439], [8.119, 6.02, 20.305], [9.614, 0.766, 22.07], [4.326, 2.378, 18.605], [7.085, 7.765, 21.869], [3.233, 4.045, 18.266], [1.886, 9.517, 23.828], [5.67, 2.578, 20.066], [7.136, 6.02, 23.829], [6.733, 0.844, 15.206], [8.216, 9.579, 20.165], [6.815, 4.303, 19.846], [0.454, 2.552, 20.005], [5.577, 0.809, 18.176], [1.655, 7.833, 19.721], [1.661, 4.214, 19.693], [3.251, 6.021, 22.355], [5.837, 0.768, 23.457], [4.694, 9.518, 23.882], [7.132, 2.517, 23.827], [4.352, 9.664, 18.52], [9.528, 9.625, 18.192], [9.945, 6.016, 23.88], [1.834, 4.268, 21.872], [1.758, 9.317, 15.239], [8.501, 2.515, 22.356], [8.502, 6.016, 22.355], [4.692, 2.521, 23.883], [0.284, 0.832, 18.123], [0.561, 3.922, 17.894], [6.085, 8.375, 17.869], [9.612, 4.264, 22.071], [8.215, 2.526, 20.184], [3.252, 2.52, 22.355], [7.084, 0.767, 21.871], [1.015, 6.769, 15.279], [5.837, 4.269, 23.458], [8.111, 9.966, 14.613], [7.082, 4.269, 21.872], [5.909, 4.028, 17.884], [1.834, 0.77, 21.87], [9.613, 7.767, 22.068], [7.011, 7.866, 19.754], [8.946, 9.467, 16.351], [5.707, 6.1, 19.474], [6.922, 0.762, 19.769], [6.76, 6.192, 16.316], [4.363, 7.77, 22.068], [9.944, 9.515, 23.882], [1.564, 0.728, 19.744], [0.454, 6.052, 19.645], [4.06, 5.851, 18.263], [9.345, 5.693, 16.722], [2.296, 7.905, 16.425], [8.481, 2.354, 13.453], [4.15, 6.584, 16.234], [4.074, 9.045, 16.402], [3.303, 7.801, 18.398], [1.598, 10.36, 12.81], [6.608, 3.511, 15.42], [5.668, 7.824, 16.134], [5.692, 9.505, 20.04], [7.472, 4.489, 16.693], [2.962, 5.925, 20.118], [3.792, 3.189, 13.614], [9.97, 4.472, 12.063], [9.726, 2.537, 14.767], [0.57, 5.091, 16.318], [10.377, 0.824, 14.711], [0.158, 7.257, 13.621], [10.084, 8.991, 13.869], [0.984, 8.411, 17.694], [8.366, 4.37, 18.504], [9.338, 6.069, 18.796], [2.986, 2.493, 20.211], [9.047, 6.57, 13.233], [8.288, 0.814, 18.294]]}, "structure_after_r2SCAN": {"cell_angstrom": [10.5, 10.5, 29.0], "elements": "Si Si O O O O Si Si O Si Si Si O O Si O O O O O Si Si Si O Si Si O O Si Si O Si O O O O O Si Si O O O O O O O O O O O Si O Si O O O Si O O O Si O O O O O O O O Si Si O O O O O O O O Hf Hf O Hf Hf O O Hf O O Hf Hf O O O Hf O O O O O O O Hf O O Hf Hf Hf Hf O O Hf Hf O O O Hf Hf O O O O O O Hf O O Hf Hf O O O O Hf O O Hf O O O Hf O Hf O Ta O O O O O O Ta O Ta O Ga O Ga Ta O Ga O O O Ga O O O", "tags": "010100010111011111010101011000001110111100011011101101011010000110011010122222112222222112211212121211111112222112212221112122121212211111221111111111111111111111111111", "positions_angstrom": [[0.085, 1.847, 6.188], [1.036, 8.134, 9.202], [5.733, 1.923, 8.851], [1.704, 5.194, 10.94], [9.48, 2.924, 5.557], [9.494, 8.159, 6.128], [8.336, 3.964, 6.184], [0.681, 10.19, 14.154], [6.788, 7.422, 5.899], [2.726, 2.146, 10.891], [6.909, 1.498, 9.879], [2.253, 9.889, 11.418], [6.843, 3.628, 5.61], [3.936, 6.56, 11.601], [4.59, 7.977, 11.172], [3.511, 2.036, 12.277], [6.093, 8.229, 11.708], [7.76, 10.026, 12.669], [8.656, 5.58, 6.08], [4.246, 2.479, 15.201], [0.212, 9.227, 6.48], [0.498, 4.094, 10.918], [4.4, 2.756, 8.456], [1.236, 2.698, 11.22], [8.275, 7.118, 6.56], [8.752, 7.282, 9.659], [1.641, 7.057, 12.788], [4.267, 8.167, 5.117], [3.259, 9.254, 5.867], [3.869, 7.798, 8.236], [1.657, 8.867, 5.756], [5.261, 3.991, 5.87], [1.815, 6.196, 17.401], [8.272, 6.07, 10.622], [0.422, 4.002, 15.016], [4.216, 2.88, 5.245], [3.652, 9.161, 11.763], [7.259, 3.076, 12.586], [5.832, 2.3, 14.905], [3.532, 3.064, 9.794], [1.594, 2.156, 5.639], [10.28, 0.24, 5.992], [2.362, 7.375, 8.663], [4.738, 8.015, 9.56], [1.293, 8.888, 10.6], [8.092, 7.309, 8.18], [8.408, 1.54, 9.247], [2.544, 0.618, 10.402], [7.376, 4.682, 12.614], [3.715, 9.208, 7.438], [8.654, 5.538, 12.105], [8.399, 8.65, 10.445], [5.203, 6.975, 5.796], [0.248, 9.652, 19.983], [8.313, 3.641, 7.765], [6.567, 10.515, 10.395], [7.222, 9.349, 11.323], [0.012, 2.103, 7.79], [10.35, 7.075, 9.482], [4.516, 6.73, 7.236], [3.172, 1.799, 5.916], [5.078, 5.465, 5.171], [3.427, 1.845, 7.527], [3.02, 4.814, 13.309], [10.057, 3.81, 9.635], [3.462, 0.288, 5.36], [4.916, 3.97, 7.483], [2.88, 0.978, 18.388], [7.058, 2.565, 11.091], [9.313, 2.744, 8.658], [2.559, 5.889, 12.168], [0.502, 9.185, 8.098], [2.778, 9.736, 20.255], [4.133, 4.469, 22.14], [1.656, 2.713, 23.897], [4.466, 6.218, 23.951], [9.715, 2.711, 23.952], [1.657, 6.216, 23.898], [5.825, 2.685, 13.3], [9.384, 2.61, 18.528], [3.023, 9.715, 22.424], [6.905, 9.717, 23.896], [5.61, 7.964, 23.526], [0.359, 4.461, 23.527], [4.133, 0.966, 22.14], [1.605, 7.966, 21.939], [0.358, 7.962, 23.526], [8.481, 7.928, 18.583], [6.51, 8.749, 14.876], [0.361, 0.962, 23.527], [8.274, 9.714, 22.424], [8.802, 3.152, 16.497], [7.92, 6.208, 20.37], [9.385, 0.963, 22.139], [4.163, 2.567, 18.681], [6.856, 7.962, 21.939], [3.102, 4.251, 18.346], [1.656, 9.714, 23.897], [5.466, 2.76, 20.165], [6.907, 6.217, 23.899], [6.702, 1.02, 15.257], [8.007, 9.755, 20.251], [6.656, 4.457, 19.898], [0.258, 2.75, 20.07], [5.403, 0.99, 18.256], [1.445, 8.036, 19.785], [1.484, 4.41, 19.75], [3.022, 6.218, 22.425], [5.608, 0.964, 23.527], [4.465, 9.714, 23.951], [6.903, 2.714, 23.896], [4.167, 9.857, 18.584], [9.365, 9.817, 18.23], [9.716, 6.212, 23.949], [1.605, 4.465, 21.941], [1.657, 9.471, 15.268], [8.272, 2.712, 22.425], [8.273, 6.213, 22.424], [4.463, 2.718, 23.952], [0.124, 1.027, 18.178], [0.406, 4.116, 17.966], [5.924, 8.56, 17.952], [9.383, 4.46, 22.14], [8.013, 2.721, 20.242], [3.023, 2.717, 22.424], [6.855, 0.964, 21.94], [0.874, 6.934, 15.344], [5.608, 4.466, 23.528], [8.01, 10.095, 14.625], [6.853, 4.466, 21.941], [5.862, 4.055, 17.93], [1.606, 0.967, 21.94], [9.384, 7.964, 22.137], [6.824, 8.049, 19.815], [8.842, 9.65, 16.385], [5.527, 6.24, 19.495], [6.734, 0.938, 19.836], [6.551, 6.35, 16.455], [4.134, 7.966, 22.138], [9.715, 9.712, 23.951], [1.378, 0.927, 19.806], [0.257, 6.251, 19.721], [3.852, 6.08, 18.335], [9.176, 5.868, 16.752], [2.127, 8.086, 16.488], [8.426, 2.423, 13.493], [3.949, 6.79, 16.312], [3.928, 9.242, 16.495], [3.11, 8.006, 18.483], [1.528, 10.39, 12.793], [6.524, 3.713, 15.401], [5.507, 8.015, 16.215], [5.494, 9.681, 20.11], [7.33, 4.652, 16.741], [2.76, 6.131, 20.194], [3.772, 3.222, 13.547], [9.941, 4.528, 12.07], [9.642, 2.659, 14.826], [0.407, 5.265, 16.371], [10.348, 0.968, 14.706], [0.093, 7.368, 13.623], [9.996, 9.098, 13.898], [0.814, 8.629, 17.757], [8.237, 4.568, 18.571], [9.154, 6.259, 18.857], [2.783, 2.693, 20.276], [9.005, 6.646, 13.212], [8.121, 0.987, 18.375]]}, "run_times": ["melt and quench of 2 cells with the learned potential PET-MAD, 64 runs (168 atoms): 1,980 to 5,431 s each on 4 vCPUs (AMD EPYC, Intel Xeon).", "r²SCAN relaxation, 128 runs (168 atoms): 87 to 1,129 s each on 16 vCPUs (AMD EPYC, Intel Xeon).", "HSE06 single point, 4 runs (168 atoms): 411 to 964 s each on 16 vCPUs (AMD EPYC, Intel Xeon)."]}